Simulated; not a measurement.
{"material": "amorphous SiO₂/largely crystalline HfO₂ with an oxide layer of Tb", "family": "dipole layers between amorphous silica and largely crystalline hafnia", "design": {"dopant": "Tb", "codopant": null, "share": 50}, "added_cations_1e14_per_cm2": {"Tb": 7.26}, "method": "Learned potentials made this structure. NEP89 quenched the two films, and PET-MAD relaxed them, and then, with every mass set to 25 u, melted the middle of the stack at 5000 K, held it at 3200 K for 4.5 ps, cooled it to 1400 K in 9 ps and then to 100 K, and relaxed it. r²SCAN in our DFT code at 500 eV (PAW, Γ point, dipole correction) then relaxed it for up to 12 steps, towards 0.12 eV/Å. Atoms tagged 0 stayed where the potentials put them, and those tagged 2 moved as one body. The undoped stacks' and crystalline oxides' values were calculated beforehand in our DFT code, with the same PAW files. A threshold shift is the vacuum step of a blank, which is the same stack with a layer of HfO₂, less this stack's. The learned potential is poor for open 4f shells, so it melted Y in place of Tb, and only the DFT relaxation tells the two apart. There Tb is trivalent, with its 4f electrons held in the core, so their levels are left out of the gap.", "check_against_measurements": "This method missed its check: for six elements, differences between mean shifts were 0.32 V off, where 0.25 was allowed and predicting no change gives 0.44. That supports a large change's direction, and not its size. The other quantities are unchecked. No measured shift was compared for Tb.", "limits": "There is no silicon channel, gate metal or fixed charge, and the layer was put at the interface by hand. The potentials have no explicit long-range electrostatics. PET-MAD's energies favour large dipoles more than r²SCAN's do, so it probably exaggerates differences between layers. The slab's free faces can set its gap. The melt's height is fixed by an assumed volume for each oxide, which the added thickness mostly repeats.", "note": "This is one small glass. Its step scatters from glass to glass by 0.6 to 1.2 V, depending on the layer, so only the mean of many is a prediction. A state's shares are as our DFT code divides it among the atoms, and another division would give other shares.", "caution": "Some of these results are doubtful; see the notes after them.", "zero_of_the_shifts": "The blank only adds HfO₂ to HfO₂, which should shift nothing, yet its vacuum step lies 0.26 ± 0.05 V from that of the stack with no layer, for an unknown cause. So the zero of these shifts is unsure by about that much, and those from the blank were mostly more negative than the measured ones.", "threshold_shift_of_all_cells_V": {"mean": -0.387, "standard_error": 0.08, "cells": 128, "mean_from_the_stack_with_no_layer": -0.123}, "r2SCAN": {"vacuum_step_hafnia_less_silica_eV": -1.463, "slab_gap_eV": 4.293, "highest_filled_state_shares": {"O": 0.94, "Si": 0.01, "Hf": 0.02, "Tb": 0.02}, "lowest_empty_state_shares": {"O": 0.39, "Si": 0.0, "Hf": 0.61, "Tb": 0.0}, "threshold_shift_V": 0.512, "largest_force_left_eV_per_angstrom": 0.311, "dopants": {"Tb": {"effective_coordination_number": 4.94, "oxygen_bond_angstrom": 2.266, "share_of_its_oxygens_on_Si": 0.39, "share_of_its_oxygens_on_Hf": 0.55}}, "Si_O_Si_bridges": 43, "oxygens_on_one_Si": 10, "O_O_bonds": 0}, "structure_from_the_learned_potentials": {"cell_angstrom": [10.5, 10.5, 29.0], "elements": "O O O O Si O O Si O O O Si O O Si O O Si O O O O O O O O O O Si O Si O Si O O Si O Si O O O O Si O Si O O Si O O Si Si Si O O Si O O O O O Si Si O Si Si O Si Si Si O O O O O O O O O O Hf Hf Hf Hf Hf O Hf O O Hf Hf O O O O O O O O Hf O O O Hf Hf O Hf O O Hf Hf O Hf O O Hf O O O O O O Hf O O Hf Hf Hf O O Hf Hf Hf O Hf O O O O O O O O O O O O O O Tb Tb Tb O O Tb O O O Tb Tb O Tb Tb O", "tags": "01000010101100001000110010110110011101110110101010101000111111100011011021212121222121112212122222112212122111122221211112211211211122221111122111111111111111111111", "positions_angstrom": [[1.927, 1.31, 7.512], [7.768, 8.794, 12.465], [3.949, 4.829, 5.74], [0.362, 1.265, 5.391], [1.901, 1.433, 5.879], [4.692, 8.739, 5.256], [4.418, 6.235, 15.09], [2.369, 4.428, 5.87], [10.048, 3.555, 11.716], [0.579, 6.617, 7.314], [1.764, 6.258, 12.648], [4.758, 4.736, 14.519], [9.398, 4.539, 7.091], [5.057, 4.369, 7.941], [8.849, 8.543, 5.936], [2.846, 0.21, 5.364], [1.093, 8.798, 11.716], [0.757, 1.27, 8.628], [10.086, 7.746, 5.215], [2.122, 8.178, 5.735], [0.959, 1.087, 12.938], [8.133, 5.509, 11.969], [7.41, 8.107, 5.303], [7.438, 3.297, 8.317], [5.47, 2.434, 9.762], [5.612, 6.641, 6.55], [4.676, 8.026, 9.479], [3.684, 6.155, 10.868], [5.364, 5.053, 6.51], [6.339, 4.728, 10.23], [2.889, 5.321, 11.962], [6.166, 9.104, 7.374], [8.04, 3.655, 6.84], [2.077, 4.053, 11.299], [0.223, 4.996, 9.456], [8.62, 7.969, 9.071], [9.86, 1.13, 7.823], [0.195, 9.467, 10.566], [4.217, 1.215, 11.626], [0.772, 2.498, 9.641], [2.357, 2.89, 5.317], [7.608, 9.064, 9.751], [8.733, 8.302, 13.724], [6.804, 4.389, 6.029], [0.6, 3.828, 10.546], [1.598, 4.3, 7.326], [9.378, 10.35, 11.166], [5.981, 8.136, 6.067], [6.851, 0.594, 11.293], [1.528, 5.65, 5.116], [5.371, 1.053, 10.571], [9.491, 1.085, 6.236], [6.056, 3.712, 9.049], [8.904, 10.156, 5.784], [3.611, 9.394, 7.562], [0.962, 7.053, 5.797], [3.898, 4.586, 13.038], [10.045, 8.216, 9.793], [8.034, 6.523, 9.451], [0.978, 10.458, 9.582], [7.939, 7.233, 14.664], [7.796, 9.774, 11.185], [4.643, 7.485, 11.017], [8.875, 8.168, 7.51], [4.966, 9.235, 8.453], [0.256, 5.11, 7.829], [6.157, 7.023, 11.317], [7.216, 5.952, 10.766], [3.306, 9.262, 5.963], [1.062, 7.69, 12.92], [5.168, 0.013, 9.373], [8.444, 2.309, 6.016], [2.555, 6.696, 23.822], [9.6, 8.322, 19.962], [2.551, 1.447, 23.825], [2.695, 9.971, 16.338], [6.053, 9.136, 23.881], [2.822, 2.699, 17.419], [4.3, 1.486, 21.871], [2.504, 0.277, 20.181], [9.554, 5.325, 22.351], [4.303, 2.739, 23.455], [0.804, 7.988, 23.453], [0.731, 2.378, 16.724], [7.802, 7.989, 23.452], [4.262, 0.288, 18.173], [0.797, 7.077, 19.648], [9.582, 0.658, 20.136], [7.802, 1.489, 21.87], [0.803, 2.738, 23.454], [1.021, 1.725, 19.889], [2.554, 9.136, 23.884], [5.618, 8.767, 16.054], [0.805, 4.21, 22.065], [0.799, 1.487, 21.869], [2.554, 3.888, 23.882], [9.552, 6.693, 23.823], [7.8, 6.738, 21.868], [7.805, 0.568, 18.135], [2.387, 9.679, 18.279], [6.051, 6.695, 23.823], [9.553, 3.884, 23.876], [0.918, 5.723, 18.133], [2.556, 0.075, 22.356], [9.516, 9.718, 18.527], [6.053, 1.446, 23.825], [6.053, 5.325, 22.352], [9.925, 3.871, 16.292], [2.477, 5.612, 20.266], [9.478, 4.707, 18.155], [3.949, 1.431, 16.075], [7.803, 9.462, 22.065], [6.053, 0.075, 22.355], [9.554, 9.133, 23.876], [6.054, 3.887, 23.88], [7.55, 1.776, 19.743], [4.301, 6.736, 21.866], [7.932, 5.86, 17.671], [6.025, 5.75, 20.284], [2.693, 8.039, 19.445], [4.07, 5.474, 18.143], [4.303, 4.209, 22.065], [4.303, 7.987, 23.453], [5.942, 1.076, 16.378], [2.755, 2.882, 20.041], [7.804, 2.739, 23.453], [6.154, 9.79, 17.683], [4.368, 1.57, 19.795], [4.303, 9.46, 22.066], [9.385, 9.666, 14.258], [2.496, 4.385, 18.604], [4.365, 6.704, 19.673], [9.555, 0.074, 22.353], [0.807, 9.461, 22.066], [2.554, 5.324, 22.352], [7.803, 4.211, 22.064], [6.069, 0.29, 20.203], [9.888, 1.004, 16.196], [5.846, 2.781, 19.523], [9.588, 5.615, 20.056], [8.416, 2.742, 14.158], [9.554, 1.442, 23.826], [0.802, 6.736, 21.868], [0.537, 3.26, 18.697], [4.195, 8.364, 12.277], [9.996, 7.314, 13.232], [6.414, 4.818, 14.676], [0.648, 8.582, 18.026], [5.585, 8.06, 18.8], [8.497, 4.948, 13.881], [9.474, 1.697, 12.612], [2.956, 2.082, 13.062], [1.795, 8.405, 14.164], [4.314, 3.252, 15.07], [6.424, 6.723, 16.191], [3.844, 0.471, 14.298], [7.933, 8.65, 17.857], [8.352, 3.063, 18.402], [4.008, 8.732, 14.404], [7.686, 7.076, 19.587], [0.884, 0.643, 18.193], [7.966, 2.09, 16.239], [0.92, 10.37, 14.794], [1.87, 1.947, 15.2]]}, "structure_after_r2SCAN": {"cell_angstrom": [10.5, 10.5, 29.0], "elements": "O O O O Si O O Si O O O Si O O Si O O Si O O O O O O O O O O Si O Si O Si O O Si O Si O O O O Si O Si O O Si O O Si Si Si O O Si O O O O O Si Si O Si Si O Si Si Si O O O O O O O O O O Hf Hf Hf Hf Hf O Hf O O Hf Hf O O O O O O O O Hf O O O Hf Hf O Hf O O Hf Hf O Hf O O Hf O O O O O O Hf O O Hf Hf Hf O O Hf Hf Hf O Hf O O O O O O O O O O O O O O Tb Tb Tb O O Tb O O O Tb Tb O Tb Tb O", "tags": "01000010101100001000110010110110011101110110101010101000111111100011011021212121222121112212122222112212122111122221211112211211211122221111122111111111111111111111", "positions_angstrom": [[1.927, 1.31, 7.512], [7.68, 8.982, 12.385], [3.949, 4.829, 5.74], [0.362, 1.265, 5.391], [1.901, 1.433, 5.879], [4.692, 8.739, 5.256], [4.281, 6.774, 14.806], [2.369, 4.428, 5.87], [9.906, 3.411, 11.539], [0.579, 6.617, 7.314], [1.596, 6.518, 12.802], [4.65, 5.248, 14.384], [9.398, 4.539, 7.091], [5.057, 4.369, 7.941], [8.849, 8.543, 5.936], [2.846, 0.21, 5.364], [0.982, 8.937, 11.725], [0.757, 1.27, 8.628], [10.086, 7.746, 5.215], [2.122, 8.178, 5.735], [0.682, 1.134, 13.016], [8.234, 5.735, 11.909], [7.41, 8.107, 5.303], [7.438, 3.297, 8.317], [5.365, 2.491, 9.739], [5.612, 6.641, 6.55], [4.778, 8.011, 9.464], [3.387, 6.471, 10.872], [5.364, 5.053, 6.51], [6.406, 4.692, 10.276], [2.675, 5.604, 11.999], [6.166, 9.104, 7.374], [8.04, 3.655, 6.84], [1.871, 4.278, 11.395], [0.151, 5.019, 9.438], [8.517, 8.048, 9.061], [9.86, 1.13, 7.823], [0.077, 9.55, 10.559], [3.974, 1.22, 11.477], [0.929, 2.54, 9.609], [2.357, 2.89, 5.317], [7.522, 9.198, 9.682], [8.562, 8.69, 13.743], [6.804, 4.389, 6.029], [0.509, 3.84, 10.494], [1.598, 4.3, 7.326], [9.284, 10.504, 11.078], [5.981, 8.136, 6.067], [6.722, 0.721, 11.273], [1.528, 5.65, 5.116], [5.228, 1.106, 10.521], [9.491, 1.085, 6.236], [6.062, 3.733, 9.056], [8.904, 10.156, 5.784], [3.611, 9.394, 7.562], [0.962, 7.053, 5.797], [3.816, 4.921, 12.948], [9.915, 8.271, 9.845], [7.832, 6.647, 9.424], [0.944, 10.465, 9.575], [7.721, 7.672, 14.668], [7.708, 9.938, 11.092], [4.574, 7.6, 11.023], [8.875, 8.168, 7.51], [4.966, 9.235, 8.453], [0.256, 5.11, 7.829], [5.978, 6.913, 11.44], [7.157, 6.015, 10.791], [3.306, 9.262, 5.963], [0.935, 7.989, 13.039], [5.124, 0.045, 9.332], [8.444, 2.309, 6.016], [2.266, 7.87, 23.642], [9.365, 9.434, 19.667], [2.261, 2.621, 23.645], [2.654, 10.571, 16.264], [5.763, 10.31, 23.701], [2.305, 4.008, 16.938], [4.01, 2.661, 21.691], [2.269, 1.389, 20.061], [9.264, 6.499, 22.17], [4.014, 3.914, 23.275], [0.515, 9.163, 23.272], [0.449, 3.295, 16.488], [7.512, 9.163, 23.272], [3.94, 1.488, 17.944], [0.455, 8.171, 19.445], [9.335, 1.788, 19.842], [7.513, 2.663, 21.69], [0.514, 3.913, 23.273], [0.785, 2.838, 19.685], [2.264, 10.311, 23.704], [5.416, 9.364, 15.843], [0.515, 5.384, 21.884], [0.509, 2.662, 21.689], [2.264, 5.062, 23.702], [9.262, 7.867, 23.643], [7.511, 7.913, 21.688], [7.352, 1.562, 18.02], [2.192, 10.701, 18.183], [5.762, 7.87, 23.642], [9.264, 5.059, 23.696], [0.574, 6.842, 17.882], [2.266, 1.249, 22.176], [9.214, 10.904, 18.174], [5.763, 2.621, 23.645], [5.763, 6.5, 22.172], [9.623, 4.836, 16.044], [2.19, 6.672, 20.044], [9.209, 5.72, 17.953], [3.643, 2.151, 15.862], [7.513, 10.636, 21.885], [5.764, 1.25, 22.175], [9.264, 10.307, 23.696], [5.764, 5.061, 23.699], [7.256, 2.844, 19.559], [4.011, 7.911, 21.686], [7.62, 6.839, 17.618], [5.721, 6.864, 20.104], [2.333, 9.108, 19.367], [3.797, 6.626, 17.89], [4.013, 5.384, 21.885], [4.013, 9.162, 23.272], [5.679, 1.69, 16.029], [2.52, 3.978, 19.635], [7.514, 3.914, 23.273], [5.894, 10.608, 17.355], [4.128, 2.679, 19.615], [4.013, 10.634, 21.886], [9.113, 10.112, 14.247], [2.175, 5.526, 18.258], [4.047, 7.768, 19.516], [9.265, 1.249, 22.173], [0.517, 10.636, 21.886], [2.264, 6.499, 22.172], [7.513, 5.386, 21.884], [5.753, 1.448, 20.103], [9.504, 1.698, 16.397], [5.587, 3.88, 19.231], [9.314, 6.703, 19.864], [8.35, 3.21, 14.132], [9.264, 2.617, 23.645], [0.512, 7.91, 21.688], [0.204, 4.316, 18.488], [4.214, 8.676, 12.147], [9.867, 7.681, 13.416], [6.303, 5.252, 14.688], [0.388, 9.782, 17.686], [5.228, 9.202, 18.706], [8.437, 5.458, 13.958], [9.158, 1.796, 12.709], [2.536, 2.203, 12.708], [1.656, 8.839, 14.204], [4.205, 3.901, 15.149], [6.071, 7.296, 16.093], [3.677, 1.078, 14.164], [7.694, 9.68, 17.594], [8.072, 4.067, 18.176], [3.872, 9.331, 14.198], [7.432, 8.177, 19.405], [0.913, 1.809, 17.968], [7.533, 2.946, 16.143], [0.658, 10.735, 15.07], [1.554, 2.396, 15.096]]}, "notes_on_the_results": {"known_limit": "Where our DFT code holds a lanthanide's 4f shell in the core, it uses pslibrary's PAW files with an added f projector. That projector was set by agreement with VASP, so a repeat in VASP isn't wholly independent. "}, "run_times": ["melt and quench of 2 cells with the learned potential PET-MAD, 64 runs (164 atoms): 2,140 to 5,360 s each on 4 vCPUs (AMD EPYC, Intel Xeon).", "r²SCAN relaxation in our DFT code, 128 runs (164 atoms): 125 to 1,209 s each on 16 vCPUs (AMD EPYC, Intel Xeon).", "HSE06 single point in our DFT code, 4 runs (164 atoms): 485 to 1,834 s each on 16 vCPUs (AMD EPYC, Intel Xeon)."]}